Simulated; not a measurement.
{"formula": "Pd6SnBi2", "space_group": "I4mm", "property": "Bader charges", "method": {"name": "r²SCAN, with Bader's analysis of the density", "program": "our DFT code", "known_error": "In our tests on over 100 crystals, our DFT code's and VASP's mean charges of an element differed by 0.01 e in the median, and by about 0.3 e at most, in perchlorates, where our DFT code's match a calculation with all the electrons."}, "notes": ["Sites are numbered by element in the order of the structure's list, and are given only where an element's atoms differ by 0.05 e or more.", "A Bader charge is not an oxidation state: in a salt it's usually smaller, and in an alloy it also counts how the atoms share the space.", "Our own script averages the atoms' charges, and gives any maximum of the density on a bond between two like atoms of a non-metal or metalloid to those atoms.", "Electrons between the atoms, as in an electride, count as an atom's unless the density has a maximum there.", "The values leave out spin–orbit coupling."], "values": {"mean_charges_e": {"Pd": -0.3, "Sn": 0.86, "Bi": 0.46}, "charges_of_unlike_sites_e": {"Bi1": 0.43, "Bi2": 0.49}, "mean_basin_volumes_Å3": {"Pd": 17.5, "Sn": 15.7, "Bi": 26.7}}, "structure": {"cell": {"a": 4.042, "c": 21.279}, "sites": [["Pd", "2a", 0, 0, 0], ["Pd", "2a", 0, 0, 0.3064], ["Pd", "4b", 0, 0.5, 0.0921], ["Pd", "4b", 0, 0.5, 0.4072], ["Sn", "2a", 0, 0, 0.4983], ["Bi", "2a", 0, 0, 0.1784], ["Bi", "2a", 0, 0, 0.8125]], "relaxed_in": "r²SCAN", "starting_structure": "a calculated one, made by putting other elements into a structure from the Materials Project or the Crystallography Open Database and relaxing it with the learned potential PET-OMat"}, "ground_state": {"method": "r²SCAN", "program": "our DFT code", "energy_above_hull_meV_per_atom": 23, "magnetic_order": "none"}, "run_times": {"this_property": ["Our DFT code, r²SCAN single point with Bader charges (9 atoms, 576 k-points): 50 s on 4 vCPUs (AMD EPYC)."]}}